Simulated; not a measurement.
{"formula": "AgPdF5", "space_group": "Immm", "property": "surface energy and work function", "of": {"face": "(1 1 0)", "terminations": ["F, with F at 0.69 Å and AgPdF2 at 1.70 Å beneath it as cut", "F, with AgPdF2 at 1.01 Å beneath it as cut"]}, "method": {"name": "r²SCAN on a slab", "program": "dft", "known_error": "In our r²SCAN tests on four faces of Fe and Ni, work functions were 0.25 to 1.0 eV too low, and Fe's mean surface energy matched measurement; other magnets' are untested."}, "notes": ["The slab was started in the crystal's magnetic order, and no other was tried at the face.", "The surface stress is rough: in our test on one face of a metal, it went from 0.8 to 1.9 N/m with the mesh and the thickness.", "The cut breaks 6.5 Ag–F (2.39 Å) and 3.2 Pd–F (1.99 Å) bonds per nm², for the two new faces together.", "The slab's two sides differ, so its energy and stress are their means, and any pair of numbers is in the order of the terminations.", "The slab is bare and stoichiometric. A learned potential (PET-OMat) chose its cut and starting positions, from which r²SCAN relaxed it, with its middle held. A reconstruction may have been missed, and no other thickness was tried.", "The remaining notes are on the crystal's structure and ground state.", "Without a U, r²SCAN can turn an insulating oxide or halide with moments into a metal.", "r²SCAN can give a metal moments that are too large, or that the real one lacks, and can choose the wrong order."], "caution": "Some of these results are doubtful; see the notes after them.", "structure": {"cell": {"a": 3.987, "b": 6.517, "c": 8.118}, "sites": [["Ag", "2a", 0, 0, 0], ["Pd", "2c", 0.5, 0.5, 0], ["F", "2d", 0.5, 0, 0.5], ["F", "4h", 0, 0.2971, 0.5], ["F", "4i", 0, 0, 0.2595]], "relaxed_in": "r²SCAN", "starting_structure": "a calculated one from the Alexandria database", "slab": {"atoms": 28, "thickness_A": 13.6, "surface_cell": {"a": 5.57, "b": 5.57, "gamma": 93.5}}}, "values": {"mean_surface_energy_J_per_m2": 0.31, "work_function_eV": [8.39, 7.06], "mean_tensile_surface_stress_averaged_over_directions_N_per_m": 0.9, "outer_atoms_move_out_from_slab_middle_A": [{"F": -0.03}, {"F": -0.05}]}, "ground_state": {"method": "r²SCAN", "program": "dft", "energy_above_hull_meV_per_atom": 22, "magnetic_order": "ferromagnetic", "kind_of_order_is_decided_in_this_method": false}, "notes_on_the_results": {"notes": ["The atoms of so soft a crystal can stay where the learned potential left them, with forces under the limit, so the outer atoms' moves are unsure.", "Another cut of this face gives 0.3 J/m².", "The remaining notes are on the crystal's structure and ground state.", "The magnetic order is undecided, since the lowest states are too close to rank with confidence."]}, "run_times": {"this_property": ["The learned potential PET-OMat, first guess at the structure, which DFT may not use (7 atoms): 9 s on 4 vCPUs (AMD EPYC).", "The learned potential PET-OMat, screening and relaxations of candidate slabs, 3 runs (at most 96 atoms): from 43 s (1 face) to 8.3 min (13 faces) on 16 vCPUs, summing to 12 min.", "r²SCAN relaxation in a fixed cell, 4 runs (spin-polarised, cell with vacuum): from 1.8 min (28 atoms, 49 k-points, 6 steps) to 4.8 min (56 atoms, 28 k-points, 8 steps) on 16 vCPUs, summing to 11 min.", "r²SCAN single point, 8 runs (spin-polarised): from 32 s (7 atoms, 2,000 k-points) to 5.3 min (42 atoms, 70 k-points, cell with vacuum) on 16 vCPUs (AMD EPYC), summing to 16 min.", "Together these used 10 vCPU-hours.", "These runs were for 4 cuts of its faces together."]}}